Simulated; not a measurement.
{"formula": "Mg2MoO4", "space_group": "P4_122", "property": "effective masses", "method": {"name": "r²SCAN+U without spin–orbit coupling or phonons, as the bare bands' conductivity masses, averaged over each edge's carriers at 300 K", "program": "The DFT code and BoltzTraP2 26.3.1"}, "notes": ["A carrier's mass is the harmonic mean over directions.", "The distance to the next band is the least at one k-point, among the states within 0.1 eV of the edge.", "The moments are held in their order, which a real crystal may have lost at 300 K. Another order, even of nearly the same energy, can halve or double a heavy mass.", "These masses can depend strongly on the U, and with the same U two codes differed by a quarter in one of our tests. Real carriers in such a crystal may hop as small polarons, which are left out.", "The remaining notes are on the crystal's structure and ground state.", "The gap in r²SCAN+U may be too narrow, but a U on Mo or W can also open a gap in a crystal that is really a metal.", "r²SCAN+U can choose the wrong magnetic order, or give one to a crystal that really has none."], "caution": "Some of these results are doubtful; see the notes after them.", "values": {"electron_mass_mₑ": 2.8, "electron_masses_by_direction_mₑ": {"in the ab plane": 2.3, "along c": 4.9}, "electron_density_of_states_mass_mₑ": 2.6, "effective_density_of_conduction_states_at_300_K_per_cm3": 1.1e+20, "distance_to_the_next_conduction_band_of_its_spin_eV": 0.0, "hole_mass_mₑ": 9.3, "hole_masses_by_direction_mₑ": {"in the ab plane": 49, "along c": 3.5}, "hole_density_of_states_mass_mₑ": 12, "effective_density_of_valence_states_at_300_K_per_cm3": 1.1e+21, "distance_to_the_next_valence_band_of_its_spin_eV": 0.0}, "structure": {"cell": {"a": 6.028, "c": 8.674}, "sites": [["Mg", "4a", 0, 0.2456, 0], ["Mg", "4c", 0.2453, 0.2453, 0.375], ["Mo", "4b", 0.5, 0.2466, 0], ["O", "8d", 0.0225, 0.2581, 0.7582], ["O", "8d", 0.2546, 0.4842, 0.9939]], "relaxed_in": "r²SCAN+U (U = 2.7 eV on Mo)", "starting_structure": "a calculated one from the Alexandria database"}, "ground_state": {"method": "r²SCAN+U", "program": "dft", "energy_above_hull_meV_per_atom": 30, "magnetic_order": "antiferromagnetic"}, "notes_on_the_results": {"notes": ["Two bands of one spin meet at the valence top.", "The magnetic cell is twice as large as the crystal's primitive cell. That folds the bands, so the next band can be the same one, brought from another wavevector.", "The remaining notes are on the crystal's structure and ground state.", "A U works against bonds between atoms of Mo or W, and favours moments in their place: in our tests with r²SCAN, it removed the pairs of MoO₂'s measured structure, and took the real La₂Mo₂O₇ from 9 to 67 meV per atom above the hull. Here such atoms have moments and lie near enough to bond, so those moments, the structure and any gap may be false, and the crystal may seem more stable than it is."], "on_the_method": {"known_error": "We have no test on magnets or on bands as narrow as its holes', whose masses depend strongly on the functional and the U, and whose real carriers often hop as small polarons."}}, "run_times": {"this_property": ["r²SCAN+U single point with band energies, 7 runs (56 atoms, 3×3×3 k-mesh, spin-polarised): from 51 s (bands at 18 k-points) to 8.1 min (bands at 140 k-points) on 16 vCPUs, summing to 30 min.", "BoltzTraP2, band interpolation and Boltzmann transport (56 atoms, 24 bands, 181 irreducible k-points): 9 s on 4 vCPUs (Intel Xeon).", "Together these used 8.1 vCPU-hours."]}}